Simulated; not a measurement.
{"material": "amorphous SiO₂/largely crystalline HfO₂ with an oxide layer of 75% La and 25% Tl", "family": "dipole layers between amorphous silica and largely crystalline hafnia", "design": {"dopant": "Tl", "codopant": "La", "share": 75}, "added_cations_1e14_per_cm2": {"La": 5.44, "Tl": 1.81}, "method": "Learned potentials made this structure. NEP89 quenched the two films, and PET-MAD relaxed them, and then, with every mass set to 25 u, melted the middle of the stack at 5000 K, held it at 3200 K for 4.5 ps, cooled it to 1400 K in 9 ps and then to 100 K, and relaxed it. r²SCAN at 500 eV (PAW, Γ point, dipole correction) then relaxed it for up to 12 steps, towards 0.12 eV/Å. Atoms tagged 0 stayed where the potentials put them, and those tagged 2 moved as one body. The undoped stacks' and crystalline oxides' values were calculated beforehand in the DFT code, with the same PAW files. A threshold shift is the vacuum step of a blank, which is the same stack with a layer of HfO₂, less this stack's.", "check_against_measurements": "This method missed its check: for six elements, differences between mean shifts were 0.32 V off, where 0.25 was allowed and predicting no change gives 0.44. That supports a large change's direction, and not its size. The other quantities are unchecked. No measured shift was compared for Tl.", "limits": "There is no silicon channel, gate metal or fixed charge, and the layer was put at the interface by hand. The potentials have no explicit long-range electrostatics. PET-MAD's energies favour large dipoles more than r²SCAN's do, so it probably exaggerates differences between layers. The slab's free faces can set its gap. The melt's height is fixed by an assumed volume for each oxide, which the added thickness mostly repeats.", "note": "This is one small glass. Its step scatters from glass to glass by 0.6 to 1.2 V, depending on the layer, so only the mean of many is a prediction. A state's shares are as the DFT code divides it among the atoms, and another division would give other shares.", "zero_of_the_shifts": "The blank only adds HfO₂ to HfO₂, which should shift nothing, yet its vacuum step lies 0.26 ± 0.05 V from that of the stack with no layer, for an unknown cause. So the zero of these shifts is unsure by about that much, and those from the blank were mostly more negative than the measured ones.", "threshold_shift_of_all_cells_V": {"mean": -0.825, "standard_error": 0.069, "cells": 127, "mean_from_the_stack_with_no_layer": -0.556}, "r2SCAN": {"vacuum_step_hafnia_less_silica_eV": -1.205, "slab_gap_eV": 3.674, "highest_filled_state_shares": {"O": 0.71, "Si": 0.01, "Hf": 0.03, "La": 0.01, "Tl": 0.24}, "lowest_empty_state_shares": {"O": 0.41, "Si": 0.0, "Hf": 0.59, "La": 0.01, "Tl": 0.0}, "threshold_shift_V": 0.237, "largest_force_left_eV_per_angstrom": 0.111, "dopants": {"La": {"effective_coordination_number": 4.97, "oxygen_bond_angstrom": 2.399, "share_of_its_oxygens_on_Si": 0.36, "share_of_its_oxygens_on_Hf": 0.68}, "Tl": {"effective_coordination_number": 5.61, "oxygen_bond_angstrom": 2.851, "share_of_its_oxygens_on_Si": 0.57, "share_of_its_oxygens_on_Hf": 0.5}}, "Si_O_Si_bridges": 43, "oxygens_on_one_Si": 10, "O_O_bonds": 0}, "structure_from_the_learned_potentials": {"cell_angstrom": [10.5, 10.5, 30.0], "elements": "O O O Si O O Si O O Si Si Si O O Si Si O Si O Si O Si Si Si O O Si O Si O O O Si Si O O Si O O Si O O Si O O O O O O O O O O Si O Si Si O O Si O O O O O O O O Si O O O O Hf Hf O O O O O O O O Hf Hf O O Hf O O O Hf O O O O Hf Hf O O O O Hf O Hf O O O Hf O Hf Hf O O O O O Hf Hf Hf O O O Hf Hf O O Hf O Hf O O O Hf O Hf O O O O Hf O Hf O La La O O Tl La O O O La O La O La O O O Tl", "tags": "011011110011110001000010000011011101011110111101000011001110011110001010212112212221211212111111112222111222212212111221122122111222221121122211111111111111111111", "positions_angstrom": [[9.99, 1.163, 5.587], [4.49, 2.648, 12.324], [10.132, 6.346, 20.215], [6.334, 0.602, 7.376], [0.064, 8.406, 9.486], [9.651, 4.317, 12.312], [8.01, 4.348, 12.065], [0.441, 9.174, 11.779], [8.33, 4.993, 8.079], [7.31, 4.896, 9.343], [10.378, 1.671, 9.441], [4.273, 8.035, 10.163], [8.443, 10.16, 11.09], [0.34, 2.742, 10.541], [10.016, 8.405, 7.967], [2.273, 7.023, 7.197], [2.165, 5.665, 6.298], [7.079, 7.12, 11.352], [5.89, 4.426, 8.663], [10.462, 2.546, 6.376], [2.137, 4.033, 8.368], [7.879, 7.685, 6.153], [3.477, 3.981, 12.106], [8.198, 4.75, 6.462], [9.816, 9.944, 7.466], [5.176, 10.099, 6.824], [4.969, 8.501, 7.046], [7.59, 0.715, 6.358], [6.044, 2.047, 12.367], [7.234, 6.411, 9.903], [8.616, 7.689, 7.591], [4.286, 3.528, 17.013], [0.568, 3.975, 11.509], [9.279, 9.248, 12.154], [2.608, 6.528, 8.722], [7.825, 3.947, 10.508], [9.007, 10.452, 6.141], [1.87, 3.543, 12.444], [3.501, 4.315, 10.508], [7.628, 0.634, 10.113], [6.915, 9.621, 15.35], [3.49, 7.952, 6.602], [1.449, 7.239, 16.04], [9.233, 9.763, 13.66], [8.78, 1.611, 9.606], [5.897, 0.859, 13.465], [8.546, 9.016, 5.39], [7.185, 3.152, 12.839], [6.987, 0.029, 8.741], [0.841, 7.789, 7.246], [8.214, 6.169, 5.619], [1.482, 3.083, 6.015], [5.756, 8.099, 11.138], [6.388, 0.607, 15.079], [6.249, 7.796, 6.308], [5.566, 3.624, 7.264], [2.408, 5.125, 9.583], [3.867, 5.1, 13.153], [0.809, 0.378, 9.756], [2.477, 4.132, 6.783], [10.492, 2.224, 7.958], [6.454, 1.409, 10.943], [2.791, 9.121, 10.202], [3.574, 6.872, 10.99], [2.772, 7.377, 19.175], [5.664, 2.043, 7.576], [4.088, 3.887, 6.636], [4.992, 8.235, 8.635], [1.144, 9.371, 10.278], [6.736, 4.058, 6.215], [1.091, 5.251, 10.608], [9.41, 3.754, 6.032], [3.514, 0.415, 22.597], [6.531, 0.333, 20.261], [2.101, 5.672, 23.082], [9.816, 2.498, 20.47], [2.246, 9.266, 21.039], [8.722, 2.173, 24.561], [8.724, 9.169, 24.562], [1.808, 5.606, 21.044], [0.986, 0.422, 22.796], [6.237, 3.924, 22.797], [0.664, 9.173, 24.608], [5.382, 3.658, 20.637], [10.018, 0.422, 24.188], [1.084, 4.15, 18.603], [5.429, 6.453, 18.088], [2.102, 9.172, 23.082], [6.504, 3.765, 18.964], [8.723, 5.674, 24.564], [2.867, 6.51, 15.717], [8.273, 2.473, 19.025], [7.158, 9.039, 21.002], [4.436, 2.082, 19.877], [4.36, 5.192, 20.177], [9.882, 10.177, 16.556], [1.307, 7.507, 20.452], [4.788, 1.798, 17.663], [8.765, 7.416, 22.604], [3.472, 9.17, 24.555], [8.766, 0.417, 22.605], [0.664, 2.173, 24.609], [10.006, 4.555, 17.1], [7.173, 6.059, 20.725], [7.232, 5.704, 18.43], [6.238, 0.424, 22.796], [3.512, 3.919, 22.598], [0.984, 3.922, 22.794], [4.765, 7.422, 24.183], [1.024, 0.235, 19.168], [7.354, 9.173, 23.089], [2.1, 2.173, 23.081], [4.783, 9.884, 20.006], [5.912, 2.172, 24.61], [3.187, 0.654, 18.024], [9.374, 2.495, 17.411], [3.367, 9.113, 13.711], [4.765, 0.421, 24.182], [10.018, 3.921, 24.188], [1.264, 10.476, 17.155], [10.402, 3.83, 15.368], [0.987, 7.421, 22.795], [6.239, 7.424, 22.798], [0.218, 4.342, 20.325], [4.765, 3.922, 24.182], [5.912, 5.672, 24.61], [6.977, 2.189, 21.014], [8.596, 7.652, 20.4], [8.982, 4.463, 19.085], [7.352, 2.173, 23.088], [3.47, 2.17, 24.552], [3.472, 5.673, 24.553], [0.665, 5.671, 24.608], [10.018, 7.421, 24.187], [4.905, 0.84, 15.808], [10.333, 0.533, 20.729], [3.514, 7.418, 22.597], [1.83, 1.878, 21.015], [10.173, 8.921, 20.669], [8.763, 3.92, 22.605], [7.353, 5.673, 23.09], [5.912, 9.174, 24.609], [2.982, 0.497, 20.103], [1.594, 1.036, 15.51], [3.228, 0.668, 14.005], [3.142, 5.32, 18.012], [8.575, 0.474, 19.726], [7.197, 5.744, 12.357], [4.688, 8.437, 16.558], [9.626, 1.767, 15.163], [6.574, 1.158, 18.402], [0.578, 6.352, 17.084], [0.592, 7.527, 14.695], [4.897, 7.474, 20.379], [8.416, 7.854, 11.944], [2.584, 7.138, 13.156], [7.338, 1.825, 15.44], [8.91, 8.429, 15.622], [8.192, 5.435, 16.706], [1.822, 8.672, 16.757], [8.049, 7.579, 18.53], [5.675, 4.684, 15.15]]}, "structure_after_r2SCAN": {"cell_angstrom": [10.5, 10.5, 30.0], "elements": "O O O Si O O Si O O Si Si Si O O Si Si O Si O Si O Si Si Si O O Si O Si O O O Si Si O O Si O O Si O O Si O O O O O O O O O O Si O Si Si O O Si O O O O O O O O Si O O O O Hf Hf O O O O O O O O Hf Hf O O Hf O O O Hf O O O O Hf Hf O O O O Hf O Hf O O O Hf O Hf Hf O O O O O Hf Hf Hf O O O Hf Hf O O Hf O Hf O O O Hf O Hf O O O O Hf O Hf O La La O O Tl La O O O La O La O La O O O Tl", "tags": "011011110011110001000010000011011101011110111101000011001110011110001010212112212221211212111111112222111222212212111221122122111222221121122211111111111111111111", "positions_angstrom": [[9.99, 1.163, 5.587], [4.501, 2.723, 12.296], [9.982, 6.419, 20.002], [6.334, 0.602, 7.376], [0.056, 8.416, 9.485], [9.646, 4.346, 12.292], [8.007, 4.372, 12.057], [0.408, 9.2, 11.768], [8.33, 4.993, 8.079], [7.31, 4.896, 9.343], [10.366, 1.685, 9.444], [4.278, 8.054, 10.164], [8.428, 10.193, 11.07], [0.316, 2.74, 10.564], [10.016, 8.405, 7.967], [2.273, 7.023, 7.197], [2.165, 5.665, 6.298], [7.069, 7.14, 11.331], [5.89, 4.426, 8.663], [10.462, 2.546, 6.376], [2.137, 4.033, 8.368], [7.879, 7.685, 6.153], [3.47, 4.034, 12.089], [8.198, 4.75, 6.462], [9.816, 9.944, 7.466], [5.176, 10.099, 6.824], [4.969, 8.501, 7.046], [7.59, 0.715, 6.358], [6.029, 2.078, 12.319], [7.216, 6.415, 9.89], [8.616, 7.689, 7.591], [4.132, 3.587, 16.814], [0.562, 3.994, 11.504], [9.245, 9.28, 12.146], [2.608, 6.528, 8.722], [7.834, 3.957, 10.504], [9.007, 10.452, 6.141], [1.876, 3.546, 12.41], [3.504, 4.342, 10.49], [7.616, 0.664, 10.098], [6.761, 9.609, 15.26], [3.49, 7.952, 6.602], [1.307, 7.295, 15.92], [9.154, 9.85, 13.625], [8.766, 1.635, 9.575], [5.847, 0.845, 13.351], [8.546, 9.016, 5.39], [7.192, 3.151, 12.81], [6.987, 0.029, 8.741], [0.841, 7.789, 7.246], [8.214, 6.169, 5.619], [1.482, 3.083, 6.015], [5.752, 8.124, 11.121], [6.267, 0.608, 14.974], [6.249, 7.796, 6.308], [5.566, 3.624, 7.264], [2.403, 5.133, 9.576], [3.817, 5.162, 13.132], [0.804, 0.396, 9.758], [2.477, 4.132, 6.783], [10.492, 2.224, 7.958], [6.431, 1.459, 10.884], [2.777, 9.137, 10.189], [3.572, 6.882, 10.962], [2.654, 7.443, 18.985], [5.664, 2.043, 7.576], [4.088, 3.887, 6.636], [4.992, 8.235, 8.635], [1.13, 9.386, 10.275], [6.736, 4.058, 6.215], [1.078, 5.257, 10.585], [9.41, 3.754, 6.032], [3.354, 0.486, 22.382], [6.386, 0.404, 20.057], [1.941, 5.742, 22.867], [9.668, 2.56, 20.267], [2.096, 9.338, 20.828], [8.562, 2.244, 24.346], [8.564, 9.24, 24.348], [1.652, 5.675, 20.83], [0.826, 0.493, 22.582], [6.077, 3.994, 22.582], [0.504, 9.244, 24.394], [5.253, 3.733, 20.427], [9.858, 0.492, 23.974], [0.953, 4.164, 18.42], [5.326, 6.505, 17.887], [1.942, 9.242, 22.867], [6.365, 3.836, 18.74], [8.563, 5.744, 24.349], [2.756, 6.636, 15.575], [8.132, 2.527, 18.815], [7.004, 9.103, 20.788], [4.304, 2.152, 19.687], [4.232, 5.261, 19.985], [9.739, 10.299, 16.468], [1.162, 7.571, 20.232], [4.649, 1.877, 17.486], [8.605, 7.487, 22.389], [3.312, 9.24, 24.34], [8.606, 0.488, 22.391], [0.503, 2.243, 24.395], [9.9, 4.572, 16.888], [7.038, 6.145, 20.485], [7.133, 5.77, 18.215], [6.078, 0.495, 22.581], [3.352, 3.99, 22.384], [0.824, 3.992, 22.579], [4.605, 7.492, 23.968], [0.875, 0.311, 18.985], [7.194, 9.244, 22.874], [1.94, 2.244, 22.866], [4.638, 9.965, 19.772], [5.752, 2.243, 24.395], [3.029, 0.76, 17.825], [9.252, 2.564, 17.216], [3.252, 9.202, 13.581], [4.605, 0.492, 23.967], [9.858, 3.992, 23.973], [1.13, 10.559, 16.985], [10.321, 3.86, 15.17], [0.827, 7.492, 22.581], [6.079, 7.494, 22.583], [0.07, 4.398, 20.118], [4.605, 3.992, 23.968], [5.752, 5.742, 24.396], [6.835, 2.264, 20.803], [8.463, 7.732, 20.183], [8.84, 4.523, 18.889], [7.192, 2.244, 22.873], [3.31, 2.241, 24.337], [3.312, 5.744, 24.338], [0.505, 5.741, 24.393], [9.858, 7.492, 23.973], [4.776, 0.881, 15.659], [10.175, 0.598, 20.532], [3.354, 7.488, 22.382], [1.698, 1.962, 20.814], [10.026, 8.988, 20.475], [8.603, 3.991, 22.391], [7.193, 5.743, 22.875], [5.752, 9.245, 24.395], [2.831, 0.571, 19.898], [1.438, 1.078, 15.304], [3.113, 0.779, 13.834], [2.998, 5.367, 17.822], [8.425, 0.53, 19.525], [7.184, 5.763, 12.336], [4.483, 8.584, 16.501], [9.492, 1.764, 14.971], [6.437, 1.236, 18.21], [0.521, 6.345, 16.969], [0.43, 7.552, 14.592], [4.774, 7.553, 20.151], [8.41, 7.876, 11.909], [2.488, 7.199, 13.098], [7.217, 1.817, 15.349], [8.751, 8.466, 15.668], [8.133, 5.559, 16.498], [1.606, 8.725, 16.666], [7.951, 7.671, 18.296], [5.614, 4.805, 15.035]]}, "run_times": ["melt and quench of 2 cells with the learned potential PET-MAD, 64 runs (162 atoms): 4,202 to 8,250 s each on 4 vCPUs (AMD EPYC).", "r²SCAN relaxation, 127 runs (162 atoms): 141 to 1,299 s each on 16 vCPUs (AMD EPYC, Intel Xeon).", "HSE06 single point, 4 runs (162 atoms): 503 to 770 s each on 16 vCPUs (AMD EPYC, Intel Xeon)."]}